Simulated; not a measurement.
{"subject": "Diffusion of N along the coincidence interface of W(110) with N-terminated TiN(111)", "series": ["Solutes and the host's own atoms diffusing along the coincidence interface of W(110) with N-terminated TiN(111), in which the moving element changes", "Diffusion of N along interfaces of W (bcc), in which the liner or cap changes"], "method": "Plane-wave PAW r²SCAN, at a cutoff of 510 eV, with no spin–orbit coupling, zero-point energy, tunnelling or entropy. The periodic cell has 174 sites and one defect, 7.8 Å from its images. Its size is fixed, as are the atoms at its second interface, 12.5 Å away through the W and 8.9 Å on the other side. The perfect crystal's cell has 128 sites, and meshes that are about as dense. A learned potential proposed the defect's forms and the hops between them, some of several atoms at once, from 4.5 Å into the W, where heights are negative, to 1.0 Å beyond the interface. The guest wasn't tried on the sites of the TiN or inside that, where it may lie lower. An optimiser of ours then relaxed on r²SCAN's forces the forms that might be lowest, and the forms and saddles of the lowest routes, aiming at 0.03 eV/Å, on 4 k-points and with a Gaussian smearing of 0.25 eV. Those runs had no spin. Hops in which atoms pass from site to site in a ring round the cell were left out. Each relaxed hop was traced from end to end, in steps that move no atom by more than about 1 Å, so a short one may have no points but its ends and its top. No frequencies were calculated. Each energy is a single point on 28 k-points, with a search for lower electronic states, extrapolated from a smearing of 0.15 eV. There the program solves a few k-points and interpolates to the rest, and the search's trials take a coarser mesh. The other methods are such single points on r²SCAN's deciding structures, on 28 k-points, scaled to their own volume of W: PBEsol (480 eV, lengths × 0.9952) and RPBE (480 eV, lengths × 1.0091). Lengths, charges and moments are r²SCAN's. A route is a chain of hops that carries N on without end, at least partly along the named direction, and its migration barrier is its highest point over that defect's lowest form. Each activation energy counts from the lowest state in its own cell, so where the interface binds the mover it can have a higher one than the crystal and still carry more. An activation energy adds the cost of forming that defect from the lowest state of N in the same cell, with the host's atoms taken from or given to the perfect crystal. N was made to travel only as an interstitial.", "known_errors": "In random cases without a gap, a second search, twice as hard and on another potential, changed the easiest direction's value by 0.03 eV on average (2% of the mean value), and by over 0.1 eV in 4 of 32, and the other direction's by 0.02 eV on average (1% of the mean value), and by over 0.1 eV in 3 of 32. In tests, mostly of metals' grain boundaries, a new search in a cell of about twice the area changed the easiest direction's value by 0.15 eV on average (8% of the mean value), and by over 0.1 eV in 7 of 12, and the other direction's by 0.13 eV on average (6% of the mean value), and by over 0.1 eV in 3 of 11. One ordered boundary or interface at 0 K isn't a real one, which is more disordered and has many routes.", "lab_check": "This sort missed its lab check, of activation energies along wires' interfaces. Differences between liners or caps were off by 0.39 eV, or 128% of their measured size. Real liners and caps are often amorphous, and ours are crystals.", "clean_interface": {"method": "r²SCAN", "surface_cells_of_wire_and_partner": [14, 13], "angle_between_their_shortest_lattice_vectors_deg": 0.8, "wire_strain_percent": 0, "partner_principal_strains_percent": [0.8, -2.2], "wire_thickness_A": 12.5, "partner_thickness_A": 8.9, "wire_atoms_in_a_full_layer": 14, "wire_atoms_added_at_the_interface": -1, "wires_outer_layers": [{"atoms": 13, "spacing_from_the_partners_first_layer_A": 1.28}], "pairs_across_the_interface": {"W-N": {"shortest_A": 2.06, "within_2.8_A": {"pairs_per_nm2": 39.2, "mean_A": 2.14}}, "W-Ti": {"shortest_A": 2.92, "within_3.86_A": {"pairs_per_nm2": 39.2, "mean_A": 3.08}}}, "work_of_separation_J_m2": 4.9, "parted_face": "The faces keep the interface's own arrangement or number of atoms, so they aren't both perfect.", "work_of_adhesion_against_a_perfect_face_J_m2": 4.57, "work_of_parting_one_layer_within_the_wire_J_m2": 6.65, "found_by": "learned potentials' searches over translations and the number of the wire's atoms, with the lowest forms relaxed in r²SCAN. The orientation and termination were chosen, and the interface was kept sharp."}, "in_the_perfect_crystal": [{"defect": "N on a site", "searched": {"PET-MAD": {"starts": 5, "forms": 1}, "r²SCAN": {"forms": 1}}, "forms": [{"form": "A", "N": {"neighbours_A": {"W": [2.04, 2.14, 2.14, 2.14, 2.15]}, "next_atom_beyond_those_A": 3.46, "Voronoi_volume_A3": 13.1, "from_the_nearest_W_site_A": 1.36, "Bader_charge_e": -1.5}, "over_the_lowest_form_eV": {"r²SCAN": 0.0}}], "lowest_form_over_the_lowest_state_of_N_here_eV": {"r²SCAN": 0.93, "PBEsol": 0.8, "RPBE": 0.73}}, {"defect": "N as an interstitial", "searched": {"PET-MAD": {"starts": 18, "forms": 1, "paths": 9}, "r²SCAN": {"forms": 1, "paths": 1}}, "forms": [{"form": "A", "N": {"neighbours_A": {"W": [1.91, 1.91, 2.21, 2.21, 2.21, 2.21]}, "next_atom_beyond_those_A": 3.56, "Voronoi_volume_A3": 9.4, "Bader_charge_e": -1.66}, "over_the_lowest_form_eV": {"r²SCAN": 0.0}}], "lowest_form_over_the_lowest_state_of_N_here_eV": {"r²SCAN": 0.0, "PBEsol": 0.0, "RPBE": 0.0}, "main_hops": [{"hop": 1, "between_forms": ["A", "A"], "atoms_that_move_A": [["N", 1.59]], "N_at_the_top": {"neighbours_A": {"W": [1.95, 1.95, 1.95, 1.95]}, "next_atom_beyond_those_A": 2.89, "Voronoi_volume_A3": 10.0, "Bader_charge_e": -1.54}, "top_over_its_two_ends_eV": {"r²SCAN": [0.82, 0.82]}, "top_over_the_lowest_form_eV": {"r²SCAN": 0.82}}], "lowest_route_in_any_direction": {"hops_in_a_repeat": 2, "repeat_A": 3.17, "highest_hop": 1, "migration_barrier_eV": {"r²SCAN": 0.82, "PBEsol": 0.76, "RPBE": 0.68}}}], "at_the_interface": [{"defect": "N on a site", "searched": {"PET-MAD": {"starts": 43, "forms": 27}, "r²SCAN": {"forms": 3}}, "forms": [{"form": "A", "N": {"height_A": -1.54, "neighbours_A": {"W": [2.09, 2.11, 2.12, 2.18, 2.22]}, "next_atom_beyond_those_A": 2.78, "Voronoi_volume_A3": 11.9, "from_the_nearest_W_site_A": 1.5, "Bader_charge_e": -1.5}, "over_the_lowest_form_eV": {"r²SCAN": 0.0}}], "lowest_form_over_the_lowest_state_of_N_here_eV": {"r²SCAN": 0.51, "PBEsol": 0.86, "RPBE": 0.35}}, {"defect": "N as an interstitial", "searched": {"PET-MAD": {"starts": 224, "forms": 93, "paths": 1028}, "r²SCAN": {"forms": 17, "paths": 11, "further_tops_looked_at": 41}}, "forms": [{"form": "A", "N": {"height_A": -1.62, "neighbours_A": {"W": [2.08, 2.09, 2.09, 2.11, 2.16, 2.26]}, "next_atom_beyond_those_A": 2.73, "Voronoi_volume_A3": 9.5, "Bader_charge_e": -1.63}, "over_the_lowest_form_eV": {"r²SCAN": 0.0}}, {"form": "B", "N": {"height_A": -1.51, "neighbours_A": {"W": [2.02, 2.03, 2.04, 2.14, 2.18]}, "next_atom_beyond_those_A": 2.68, "Voronoi_volume_A3": 9.9, "Bader_charge_e": -1.57}, "over_the_lowest_form_eV": {"r²SCAN": 0.34}}, {"form": "C", "N": {"height_A": -1.49, "neighbours_A": {"W": [2.0, 2.01, 2.03, 2.17, 2.21]}, "next_atom_beyond_those_A": 2.7, "Voronoi_volume_A3": 10.0, "Bader_charge_e": -1.56}, "over_the_lowest_form_eV": {"r²SCAN": 0.63}}, {"form": "D", "N": {"height_A": -1.67, "neighbours_A": {"W": [1.98, 2.0, 2.02, 2.09, 2.12]}, "next_atom_beyond_those_A": 2.43, "Voronoi_volume_A3": 9.5, "Bader_charge_e": -1.59}, "over_the_lowest_form_eV": {"r²SCAN": 0.87}}, {"form": "E", "N": {"height_A": -1.65, "neighbours_A": {"W": [1.96, 1.98, 2.02, 2.13, 2.14], "N": [2.43]}, "next_atom_beyond_those_A": 2.76, "Voronoi_volume_A3": 9.6, "Bader_charge_e": -1.58}, "over_the_lowest_form_eV": {"r²SCAN": 1.05}}, {"form": "F", "N": {"height_A": -1.21, "neighbours_A": {"W": [1.92, 1.97, 2.01, 2.01]}, "next_atom_beyond_those_A": 2.48, "Voronoi_volume_A3": 10.3, "Bader_charge_e": -1.49}, "over_the_lowest_form_eV": {"r²SCAN": 1.22}}, {"form": "G", "N": {"height_A": -1.62, "neighbours_A": {"W": [1.94, 1.95, 2.01, 2.15, 2.2], "N": [2.42]}, "next_atom_beyond_those_A": 2.83, "Voronoi_volume_A3": 9.8, "Bader_charge_e": -1.56}, "over_the_lowest_form_eV": {"r²SCAN": 1.36}}], "lowest_form_over_the_lowest_state_of_N_here_eV": {"r²SCAN": 0.0, "PBEsol": 0.0, "RPBE": 0.0}, "main_hops": [{"hop": 1, "between_forms": ["E", "F"], "atoms_that_move_A": [["N", 1.65]], "N_at_the_top": {"height_A": -1.64, "neighbours_A": {"W": [1.94, 1.98, 2.01, 2.02]}, "next_atom_beyond_those_A": 2.51, "Voronoi_volume_A3": 10.7, "Bader_charge_e": -1.54}, "top_over_its_two_ends_eV": {"r²SCAN": [0.86, 0.69]}, "top_over_the_lowest_form_eV": {"r²SCAN": 1.91}}, {"hop": 2, "between_forms": ["E", "C"], "atoms_that_move_A": [["N", 2.14]], "N_at_the_top": {"height_A": -1.17, "neighbours_A": {"W": [1.9, 1.91, 1.94]}, "next_atom_beyond_those_A": 2.3, "Voronoi_volume_A3": 10.5, "Bader_charge_e": -1.44}, "top_over_its_two_ends_eV": {"r²SCAN": [1.12, 1.55]}, "top_over_the_lowest_form_eV": {"r²SCAN": 2.18}}, {"hop": 3, "between_forms": ["F", "D"], "atoms_that_move_A": [["N", 1.8]], "N_at_the_top": {"height_A": -1.19, "neighbours_A": {"W": [1.9, 1.92, 1.94]}, "next_atom_beyond_those_A": 2.3, "Voronoi_volume_A3": 10.4, "Bader_charge_e": -1.45}, "top_over_its_two_ends_eV": {"r²SCAN": [1.01, 1.36]}, "top_over_the_lowest_form_eV": {"r²SCAN": 2.23}}, {"hop": 4, "between_forms": ["G", "B"], "atoms_that_move_A": [["N", 2.13]], "N_at_the_top": {"height_A": -1.17, "neighbours_A": {"W": [1.9, 1.91, 1.94]}, "next_atom_beyond_those_A": 2.31, "Voronoi_volume_A3": 10.5, "Bader_charge_e": -1.44}, "top_over_its_two_ends_eV": {"r²SCAN": [0.97, 1.99]}, "top_over_the_lowest_form_eV": {"r²SCAN": 2.33}}], "lowest_route_along_[-111]": {"hops_in_a_repeat": 6, "repeat_A": {"[-111]": 7.32, "[1-12]": 2.59}, "highest_hop": 4, "migration_barrier_eV": {"r²SCAN": 2.33, "PBEsol": 2.54, "RPBE": 2.12}}, "lowest_route_along_[1-12]": {"hops_in_a_repeat": 6, "repeat_A": {"[-111]": 7.32, "[1-12]": 2.59}, "highest_hop": 4, "migration_barrier_eV": {"r²SCAN": 2.33, "PBEsol": 2.54, "RPBE": 2.12}}}], "result": {"in the perfect crystal": {"carried_in_r²SCAN_by": "N as an interstitial", "activation_energy_eV": {"r²SCAN": 0.82, "PBEsol": 0.76, "RPBE": 0.68}}, "along [-111]": {"carried_in_r²SCAN_by": "N as an interstitial", "activation_energy_eV": {"r²SCAN": 2.33, "PBEsol": 2.54, "RPBE": 2.12}}, "along [1-12]": {"carried_in_r²SCAN_by": "N as an interstitial", "activation_energy_eV": {"r²SCAN": 2.33, "PBEsol": 2.54, "RPBE": 2.12}}, "segregation_energy_eV_negative_if_bound": {"r²SCAN": -2.35, "PBEsol": -2.14, "RPBE": -2.03}, "easiest_top_over_the_lowest_state_in_the_perfect_crystal_eV": {"r²SCAN": -0.02, "PBEsol": 0.4, "RPBE": 0.09}, "easiest_direction_less_the_perfect_crystal_eV": {"r²SCAN": 1.51, "PBEsol": 1.78, "RPBE": 1.45}, "agreement": "The methods agree on the sign. In r²SCAN, PBEsol and RPBE the activation energy is higher along the interface. They span 0.33 eV, or 19% of the largest.", "with_the_segregation_energy_counted": {"about": "That difference plus the segregation energy is the change in the activation energy of the flux of N, while it's dilute and in equilibrium with the perfect crystal. A strongly bound one soon fills its sites, and then gains less.", "easiest_direction_less_the_perfect_crystal_eV": {"r²SCAN": -0.84, "PBEsol": -0.36, "RPBE": -0.59}, "agreement": "The methods agree on the sign. In r²SCAN, PBEsol and RPBE that flux has a lower activation energy along the interface. They span 0.48 eV, or 57% of the largest."}, "log10_rates": {"about": "The common logarithm of (kT/h) exp(−E/kT), per second, with that activation energy as E. The prefactor is assumed, and entropies and correlation are left out, so it may be off by a few powers of ten.", "at_100_C": {"easiest direction": {"r²SCAN": -18.6, "PBEsol": -21.4, "RPBE": -15.7, "spread": 5.7}, "perfect crystal": {"r²SCAN": 1.8, "PBEsol": 2.6, "RPBE": 3.7, "spread": 1.9}}, "at_400_C": {"easiest direction": {"r²SCAN": -4.3, "PBEsol": -5.9, "RPBE": -2.7, "spread": 3.2}, "perfect crystal": {"r²SCAN": 7.0, "PBEsol": 7.5, "RPBE": 8.1, "spread": 1.1}}}}, "structures": {"of": "N as an interstitial, at the interface, relaxed in r²SCAN", "cell_A": [[7.3182, 2.5874, 0.0], [-1.8296, 12.9369, 0.0], [-1.0014, -1.0254, 21.429]], "interface_at_z_A": 10.71, "symbols": "W W W W W W W W W W W W W W Ti Ti Ti Ti Ti Ti Ti Ti Ti Ti Ti Ti Ti N N N N N N N N N N N N N W W W W W W W W W W W W W W W W W W W W W W W W W W W W W W W W W W W W W W W W W W W W W W W W W W W W W W W W W W W W W W W W W W W W W N N N N N N N N N N N N N Ti Ti Ti Ti Ti Ti Ti Ti Ti Ti Ti Ti Ti N N N N N N N N N N N N N Ti Ti Ti Ti Ti Ti Ti Ti Ti Ti Ti Ti Ti N N N N N N N N N N N N N N", "lowest_form_A": [[0.14, 1.27, 20.3], [2.03, 3.8, 20.24], [0.93, 6.33, 20.18], [-0.01, 8.99, 20.29], [-0.68, 11.68, 20.14], [4.75, 3.86, 20.36], [3.75, 6.35, 20.19], [2.67, 8.92, 20.18], [1.97, 11.6, 20.2], [2.92, 1.26, 20.31], [-0.76, 3.79, 20.21], [-1.88, 6.33, 20.17], [4.62, 11.54, 20.3], [3.88, 14.3, 20.14], [2.37, 3.55, 17.48], [4.05, 0.95, 17.67], [-0.59, 3.53, 17.45], [1.04, 0.9, 17.59], [0.82, 11.27, 17.5], [2.34, 8.73, 17.38], [5.38, 3.43, 17.73], [-2.15, 11.24, 17.52], [-0.59, 8.7, 17.43], [0.89, 6.17, 17.42], [3.78, 11.28, 17.46], [5.28, 8.75, 17.4], [3.82, 6.14, 17.43], [0.68, 2.84, 18.88], [0.8, 12.8, 18.81], [5.16, 5.41, 18.86], [-0.23, -0.15, 18.84], [-0.63, 10.28, 18.65], [0.98, 7.9, 18.76], [3.52, 2.85, 18.96], [3.75, 12.8, 18.76], [-2.06, 7.8, 18.64], [-0.55, 5.39, 18.8], [2.31, 10.33, 18.61], [3.89, 7.94, 18.78], [2.3, 5.41, 18.82], [0.2, 1.02, 1.09], [2.03, 3.61, 1.08], [1.06, 6.17, 1.04], [0.14, 8.74, 1.02], [-0.76, 11.38, 0.99], [4.78, 3.6, 1.11], [3.82, 6.18, 1.06], [2.88, 8.74, 1.02], [1.98, 11.36, 0.99], [2.93, 1.01, 1.07], [6.59, 6.2, 1.1], [5.62, 8.75, 1.02], [4.72, 11.34, 1.0], [3.84, 13.97, 1.03], [2.93, 12.66, 3.28], [6.6, 2.31, 3.3], [5.66, 4.9, 3.31], [4.72, 7.49, 3.29], [3.8, 10.07, 3.27], [0.19, 12.66, 3.29], [1.1, 2.32, 3.31], [0.16, 4.9, 3.3], [-0.78, 7.48, 3.27], [5.66, 12.66, 3.27], [3.85, 2.31, 3.31], [2.91, 4.91, 3.3], [1.97, 7.48, 3.28], [1.07, 10.07, 3.26], [2.01, 11.37, 5.52], [3.86, 13.96, 5.53], [4.76, 3.62, 5.52], [3.81, 6.2, 5.52], [2.9, 8.77, 5.5], [-0.72, 11.38, 5.52], [0.19, 1.03, 5.53], [-0.76, 3.62, 5.52], [5.64, 8.78, 5.51], [4.75, 11.37, 5.51], [2.94, 1.03, 5.53], [2.01, 3.62, 5.52], [1.06, 6.2, 5.52], [0.16, 8.78, 5.51], [1.08, 10.06, 7.72], [3.04, 12.66, 7.78], [3.92, 2.35, 7.8], [2.92, 4.92, 7.76], [1.93, 7.47, 7.78], [-1.62, 10.09, 7.76], [6.68, 2.36, 7.76], [5.69, 4.9, 7.78], [4.7, 7.46, 7.78], [3.79, 10.04, 7.74], [0.32, 12.74, 7.81], [1.07, 2.4, 7.73], [0.14, 4.9, 7.78], [-0.8, 7.46, 7.76], [2.56, 8.74, 10.04], [3.86, 11.21, 10.12], [2.23, 13.7, 10.11], [2.36, 3.58, 10.03], [1.03, 6.09, 10.02], [-0.42, 8.71, 10.08], [5.1, 13.81, 10.12], [5.28, 3.44, 10.09], [3.92, 6.06, 10.04], [0.79, 11.23, 10.12], [0.76, 0.8, 10.02], [-0.54, 3.45, 10.05], [5.48, 8.7, 10.01], [3.68, 12.99, 11.43], [5.36, 10.44, 11.31], [0.62, 13.03, 11.35], [2.31, 10.47, 11.34], [3.95, 7.83, 11.31], [5.35, 5.19, 11.37], [-0.7, 10.46, 11.37], [1.02, 7.85, 11.3], [2.44, 5.22, 11.37], [3.84, 2.62, 11.37], [-0.46, 5.22, 11.33], [0.94, 2.59, 11.34], [-0.53, 0.04, 11.43], [5.44, 1.8, 12.7], [5.17, 12.18, 12.63], [2.47, 1.77, 12.66], [2.2, 12.16, 12.66], [3.8, 9.59, 12.57], [5.34, 6.94, 12.62], [-0.74, 12.15, 12.69], [0.84, 9.58, 12.59], [2.41, 6.95, 12.59], [3.91, 4.33, 12.68], [-0.56, 6.98, 12.58], [0.95, 4.34, 12.65], [-0.46, 1.78, 12.7], [2.15, 13.87, 13.86], [3.74, 11.29, 13.8], [1.02, 0.92, 13.88], [0.77, 11.29, 13.83], [2.35, 8.69, 13.76], [3.87, 6.08, 13.81], [-2.2, 11.28, 13.86], [-0.61, 8.7, 13.77], [0.92, 6.1, 13.78], [2.44, 3.5, 13.85], [5.3, 8.69, 13.76], [-0.51, 3.5, 13.84], [5.38, 3.49, 13.88], [3.92, 2.63, 15.16], [3.67, 12.98, 15.08], [0.97, 2.64, 15.08], [0.71, 13.01, 15.1], [2.3, 10.4, 15.0], [3.84, 7.81, 15.03], [-0.44, 0.06, 15.14], [-0.66, 10.4, 15.04], [0.89, 7.82, 15.02], [2.39, 5.24, 15.06], [5.26, 10.4, 15.02], [-0.54, 5.22, 15.05], [5.34, 5.22, 15.07], [2.48, 1.77, 16.4], [2.24, 12.15, 16.3], [-0.49, 1.76, 16.4], [-0.72, 12.13, 16.33], [0.84, 9.56, 16.22], [2.37, 6.98, 16.23], [5.45, 1.77, 16.39], [-2.11, 9.54, 16.25], [-0.57, 6.98, 16.22], [0.91, 4.39, 16.3], [3.79, 9.57, 16.21], [5.3, 6.98, 16.26], [3.9, 4.36, 16.36], [2.43, 1.64, 9.09]], "top_of_the_easiest_route_A": [[0.14, 1.27, 20.3], [2.03, 3.8, 20.24], [0.93, 6.33, 20.18], [-0.01, 8.99, 20.29], [-0.68, 11.68, 20.14], [4.75, 3.86, 20.36], [3.75, 6.35, 20.19], [2.67, 8.92, 20.18], [1.97, 11.6, 20.2], [2.92, 1.26, 20.31], [-0.76, 3.79, 20.21], [-1.88, 6.33, 20.17], [4.62, 11.54, 20.3], [3.88, 14.3, 20.14], [2.37, 3.55, 17.48], [4.05, 0.95, 17.67], [-0.59, 3.53, 17.45], [1.04, 0.9, 17.59], [0.82, 11.27, 17.5], [2.34, 8.73, 17.38], [5.38, 3.43, 17.73], [-2.15, 11.24, 17.52], [-0.59, 8.7, 17.43], [0.89, 6.17, 17.42], [3.78, 11.28, 17.46], [5.28, 8.75, 17.4], [3.82, 6.14, 17.43], [0.68, 2.84, 18.88], [0.8, 12.8, 18.81], [5.16, 5.41, 18.86], [-0.23, -0.15, 18.84], [-0.63, 10.28, 18.65], [0.98, 7.9, 18.76], [3.52, 2.85, 18.96], [3.75, 12.8, 18.76], [-2.06, 7.8, 18.64], [-0.55, 5.39, 18.8], [2.31, 10.33, 18.61], [3.89, 7.94, 18.78], [2.3, 5.41, 18.82], [0.18, 1.01, 1.08], [2.0, 3.6, 1.08], [1.04, 6.15, 1.03], [0.12, 8.72, 1.01], [-0.8, 11.37, 0.98], [4.75, 3.6, 1.1], [3.79, 6.17, 1.05], [2.86, 8.72, 1.02], [1.95, 11.35, 0.98], [2.9, 1.0, 1.07], [6.56, 6.19, 1.09], [5.6, 8.73, 1.02], [4.69, 11.32, 0.99], [3.81, 13.95, 1.02], [2.87, 12.62, 3.26], [6.54, 2.28, 3.28], [5.61, 4.88, 3.31], [4.67, 7.46, 3.29], [3.74, 10.03, 3.26], [0.13, 12.62, 3.26], [1.04, 2.29, 3.3], [0.1, 4.87, 3.3], [-0.83, 7.44, 3.26], [5.59, 12.62, 3.24], [3.79, 2.29, 3.3], [2.86, 4.88, 3.3], [1.92, 7.45, 3.27], [1.01, 10.03, 3.24], [1.93, 11.32, 5.48], [3.77, 13.92, 5.48], [4.69, 3.58, 5.52], [3.75, 6.16, 5.52], [2.82, 8.73, 5.5], [-0.82, 11.31, 5.46], [0.1, 0.99, 5.5], [-0.82, 3.58, 5.53], [5.56, 8.74, 5.52], [4.65, 11.31, 5.5], [2.86, 0.99, 5.47], [1.94, 3.58, 5.52], [1.0, 6.15, 5.52], [0.06, 8.71, 5.46], [0.93, 9.91, 7.63], [2.83, 12.63, 7.71], [3.81, 2.29, 7.76], [2.88, 4.85, 7.78], [1.88, 7.38, 7.76], [-1.8, 10.02, 7.72], [6.52, 2.29, 7.76], [5.64, 4.87, 7.77], [4.64, 7.43, 7.79], [3.66, 10.0, 7.78], [0.08, 12.62, 7.61], [1.06, 2.32, 7.74], [0.1, 4.86, 7.78], [-0.92, 7.42, 7.77], [2.58, 8.54, 10.01], [4.07, 11.36, 10.1], [2.06, 13.79, 10.16], [2.42, 3.43, 10.08], [1.04, 6.05, 10.04], [-0.33, 8.74, 10.02], [5.18, 13.79, 10.18], [5.32, 3.42, 10.09], [3.93, 6.01, 10.06], [1.42, 11.07, 9.79], [0.95, 1.01, 10.16], [-0.55, 3.48, 10.06], [5.49, 8.68, 10.02], [3.67, 13.09, 11.38], [5.45, 10.42, 11.31], [0.66, 13.24, 11.65], [2.52, 10.35, 11.32], [3.99, 7.79, 11.34], [5.37, 5.18, 11.39], [-0.53, 10.51, 11.31], [1.04, 7.82, 11.32], [2.46, 5.19, 11.38], [3.9, 2.64, 11.44], [-0.44, 5.21, 11.36], [0.94, 2.67, 11.43], [-0.46, 0.09, 11.41], [5.48, 1.81, 12.71], [5.25, 12.16, 12.58], [2.55, 1.82, 12.82], [2.24, 12.17, 12.57], [3.86, 9.58, 12.61], [5.38, 6.94, 12.64], [-0.69, 12.15, 12.65], [0.87, 9.62, 12.57], [2.46, 6.97, 12.61], [3.93, 4.36, 12.69], [-0.49, 6.97, 12.58], [0.98, 4.35, 12.69], [-0.43, 1.78, 12.72], [2.2, 13.88, 13.9], [3.77, 11.3, 13.78], [1.04, 0.93, 13.92], [0.82, 11.31, 13.81], [2.38, 8.7, 13.76], [3.9, 6.1, 13.83], [-2.16, 11.29, 13.84], [-0.57, 8.71, 13.76], [0.95, 6.11, 13.79], [2.47, 3.56, 13.91], [5.34, 8.7, 13.77], [-0.48, 3.51, 13.87], [5.41, 3.5, 13.9], [3.96, 2.66, 15.2], [3.7, 12.98, 15.06], [0.99, 2.66, 15.12], [0.74, 13.01, 15.12], [2.33, 10.4, 15.0], [3.86, 7.82, 15.04], [-0.41, 0.07, 15.16], [-0.64, 10.41, 15.03], [0.91, 7.84, 15.01], [2.4, 5.26, 15.07], [5.29, 10.42, 15.02], [-0.53, 5.24, 15.07], [5.36, 5.22, 15.09], [2.5, 1.77, 16.41], [2.26, 12.15, 16.3], [-0.48, 1.76, 16.41], [-0.71, 12.13, 16.33], [0.86, 9.57, 16.22], [2.37, 6.99, 16.24], [5.46, 1.76, 16.39], [-2.1, 9.55, 16.25], [-0.56, 6.99, 16.22], [0.92, 4.4, 16.32], [3.81, 9.57, 16.21], [5.3, 6.98, 16.27], [3.91, 4.37, 16.38], [0.12, 12.45, 9.55]]}, "run_times": ["search for forms and paths on the learned potential PET-MAD, 20 runs (128 to 175 atoms): 3 to 3,870 s each on 8 vCPUs (AMD EPYC, Intel Xeon).", "search for forms and paths on the learned potential PET-MAD (175 atoms): 8,107 s on 16 vCPUs (AMD EPYC).", "force constants on the learned potential PET-MAD, from which DFT's optimiser starts, 12 runs (174 to 175 atoms): 44 to 351 s each on 8 vCPUs (AMD EPYC, Intel Xeon).", "r²SCAN relaxations of forms, paths and saddles in the DFT code, 17 runs (174 to 175 atoms): 27 to 280 s each on one H100.", "r²SCAN single point, with a search for lower electronic states, in the DFT code, 15 runs (128 to 175 atoms): 38 to 55 s each on one H100.", "PBEsol stresses of the perfect crystal, for its lattice, in the DFT code (1 atoms): 4 s on 16 vCPUs (AMD EPYC).", "PBEsol single point, with a search for lower electronic states, in the DFT code, 5 runs (129 to 175 atoms): 16 to 31 s each on one H100.", "RPBE stresses of the perfect crystal, for its lattice, in the DFT code (1 atoms): 5 s on 16 vCPUs (AMD EPYC).", "RPBE single point, with a search for lower electronic states, in the DFT code, 5 runs (129 to 175 atoms): 18 to 33 s each on one H100.", "r²SCAN single point, with a search for lower electronic states, in the DFT code, 2 runs (128 to 174 atoms): 710 to 3,331 s each on 16 vCPUs (Intel Xeon).", "PBEsol single point, with a search for lower electronic states, in the DFT code, 3 runs (128 to 174 atoms): 151 to 783 s each on 16 vCPUs (AMD EPYC 9755, Intel Xeon, Intel Xeon 6975P-C).", "RPBE single point, with a search for lower electronic states, in the DFT code, 3 runs (128 to 174 atoms): 161 to 535 s each on 16 vCPUs (Intel Xeon, Intel Xeon 6975P-C).", "r²SCAN relaxations of forms, paths and saddles in the DFT code, 3 runs (128 to 129 atoms): 402 to 772 s each on 8 vCPUs (AMD EPYC 9755)."]}